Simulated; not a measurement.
{"formula": "Rb2SnSbH", "space_group": "P2_1/m", "property": "band gap", "method": {"name": "HSE06, without phonons or spin–orbit coupling, but for the values that name the coupling", "program": "dft", "known_error": "In our tests on 27 semiconductors to which it gave under 1 eV, HSE06 missed the measured gap by 0.2 eV on average."}, "notes": ["The change that spin–orbit coupling makes to the gap is from HSE06 made self-consistent with it.", "Coordinates of k are in the reciprocal axes of the conventional cell."], "values": {"band_gap_eV": 0.93, "gap_type": "direct", "valence_top_at": "zone-boundary point k = (0.5, 0, −0.5)", "conduction_bottom_at": "zone-boundary point k = (0.5, 0, −0.5)", "least_direct_gap_eV": 0.93, "band_gap_with_spin_orbit_eV": 0.89, "least_direct_gap_with_spin_orbit_eV": 0.89}, "structure": {"cell": {"a": 7.091, "b": 4.464, "c": 11.079, "beta": 101.72}, "sites": [["Rb", "2e", 0.2029, 0.25, 0.4124], ["Rb", "2e", 0.7089, 0.25, 0.934], ["Sn", "2e", 0.6682, 0.25, 0.3122], ["Sb", "2e", 0.1593, 0.25, 0.7937], ["H", "2e", 0.4315, 0.25, 0.2075]], "relaxed_in": "r²SCAN+rVV10", "starting_structure": "a calculated one from the Alexandria database"}, "ground_state": {"method": "r²SCAN+rVV10", "program": "dft", "energy_above_hull_meV_per_atom": 0, "band_gap_eV": 0.66, "band_gap_with_spin_orbit_eV": 0.64, "magnetic_order": "none"}, "run_times": {"this_property": ["HSE06 single point with band energies, 2 runs (10 atoms): 7 s (12 k-points, bands at 1 k-point) and 9 s (50 k-points, bands at 3 k-points) on 16 vCPUs.", "HSE06+SOC single point with band energies (10 atoms, 12 k-points, bands at 1 k-point): 44 s on 16 vCPUs (Intel Xeon).", "Together these used 16 vCPU-minutes."]}}